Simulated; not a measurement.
{"formula": "Ca2AgZn3Sn4", "space_group": "P-4m2", "property": "relaxed structure and formation energy", "method": {"name": "r²SCAN", "program": "dft", "known_error": "On alloys and other crystals with few anions or none in our tests, it missed measured formation enthalpies by 0.05 eV per atom and volumes by 1.5% on average. Its competing phases and elements may have used any of our builds. Put on one zero, their energies agreed within 0.13 meV per atom in nine of ten, but about one magnetic run in fifty ended in another state."}, "notes": ["A learned potential took the relaxation's first steps, and DFT finished it. No distortion of lower symmetry was looked for, except any that an order of spins or orbitals brings, so the crystal may be unstable against one.", "The values with spin–orbit coupling rest on a further run, with no atom moved. All the others leave it out.", "The hull is built from a list of measured and predicted phases of these elements, in the same method. Most of those were relaxed by a learned potential and then loosely by DFT, which in a few left the potential's cell as it was.", "In our tests the cohesive energies of 22 transition metals missed by 0.4 eV per atom on average, and a compound carries its elements' errors in proportion.", "The states at the Fermi level are averaged over about 0.1 eV.", "A label such as Zn1 counts that element's sites, in the structure's order.", "The formation energy is relative to fcc Ca, fcc Ag, hcp Zn and grey Sn.", "Our list of phases has no other structure of this formula, so none was compared.", "r²SCAN puts grey tin, the reference for Sn, about 0.1 eV per atom too far below white tin, the metal (against the real difference in Mehl et al., arXiv:2010.07168). So a metal's formation energy can be about 0.1 eV too high for each Sn atom, as our fit to measured intermetallics also finds, with a wide scatter. That changes its energy above the hull only where elemental Sn is a competing phase."], "structure": {"cell": {"a": 4.513, "c": 11.572}, "sites": [["Ca", "2g", 0, 0.5, 0.2364], ["Ag", "1a", 0, 0, 0], ["Zn", "1b", 0.5, 0.5, 0], ["Zn", "2g", 0, 0.5, 0.6409], ["Sn", "1c", 0.5, 0.5, 0.5], ["Sn", "1d", 0, 0, 0.5], ["Sn", "2g", 0, 0.5, 0.8623]], "relaxed_in": "r²SCAN", "before_relaxation": {"source": "a calculated one from the Alexandria database", "space_group": "P-4m2", "cell": {"a": 4.548, "c": 11.691}, "sites": [["Ca", "2g", 0, 0.5, 0.2363], ["Ag", "1a", 0, 0, 0], ["Zn", "1b", 0.5, 0.5, 0], ["Zn", "2g", 0, 0.5, 0.6417], ["Sn", "1c", 0.5, 0.5, 0.5], ["Sn", "1d", 0, 0, 0.5], ["Sn", "2g", 0, 0.5, 0.8621]]}}, "values": {"formation_energy_eV_per_atom": -0.314, "energy_above_hull_meV_per_atom": 50, "cohesive_energy_eV_per_atom": 2.76, "band_gap_eV": 0.0, "states_at_fermi_level_per_eV_per_atom": 0.25, "unenhanced_sommerfeld_coefficient_mJ_per_K2_per_mol_of_atoms": 0.58, "density_g_per_cm3": 6.05, "volume_Å3_per_atom": 23.57, "magnetic_order": "none", "formation_energy_with_spin_orbit_eV_per_atom": -0.315, "band_gap_with_spin_orbit_eV": 0.0, "states_at_fermi_level_with_spin_orbit_per_eV_per_atom": 0.25, "dimensions_of_bonding": 3, "is_polar": false, "nearest_neighbours_Å": {"Zn–Sn": 2.56, "Ag–Sn": 2.76, "Ca–Sn": 3.39}, "neighbours": {"Ca": "8 Sn (4 at 3.39 and 4 at 3.79 Å), 6 Zn (4 at 3.49 and 2 at 3.55 Å) and 2 Ag at 3.55 Å [1 more Sn at 4.33 Å]", "Ag": "4 Sn at 2.76 Å, 4 Zn at 3.19 Å and 4 Ca at 3.55 Å", "Zn1": "4 Sn at 2.76 Å, 4 Ag at 3.19 Å and 4 Ca at 3.55 Å", "Zn2": "5 Sn (1 at 2.56 and 4 at 2.78 Å) and 4 Ca at 3.49 Å", "Sn1 and Sn2": "4 Zn at 2.78 Å, 4 Sn at 3.19 Å and 4 Ca at 3.79 Å [distorted cuboctahedron]", "Sn3": "3 Zn (1 at 2.56 and 2 at 2.76 Å), 2 Ag at 2.76 Å and 4 Ca at 3.39 Å"}, "lowest_mixture_of_other_formulas": [{"formula": "CaZnSn", "space_group": "P6_3mc", "share_of_atoms": 0.6, "formation_energy_eV_per_atom": -0.59, "structure_is_from": "the Materials Project"}, {"formula": "Sn", "share_of_atoms": 0.2}, {"formula": "Ag6Zn7", "space_group": "R-3m", "share_of_atoms": 0.163, "formation_energy_eV_per_atom": -0.052, "structure_is_from": "Alexandria"}, {"formula": "Ag2Zn", "space_group": "P-62m", "share_of_atoms": 0.037, "formation_energy_eV_per_atom": -0.038, "structure_is_from": "Alexandria"}], "energy_above_that_mixture_meV_per_atom": 50}, "notes_on_the_results": {"notes": ["No lower state came from starting with parallel spins."]}, "run_times": {"relaxation_and_ground_state": ["The learned potential PET-MAD, first guess at the structure, which DFT may not use (10 atoms): 15 s on 4 vCPUs (AMD EPYC).", "r²SCAN single point, 5 runs (10 atoms): from 9 s (128 k-points, light settings) to 25 s (384 k-points) on 4 vCPUs (AMD EPYC), summing to 77 s.", "r²SCAN relaxation (10 atoms, 192 k-points, 6 steps): 15 s on 16 vCPUs (AMD EPYC).", "r²SCAN single point with band energies (10 atoms, 196 k-points, bands at 111 k-points): 20 s on 16 vCPUs (AMD EPYC).", "r²SCAN single point with density of states (10 atoms, 147 k-points, 1,176-point k-mesh for the density of states): 10 s on 16 vCPUs (AMD EPYC).", "r²SCAN+SOC single point with density of states (10 atoms, 147 k-points, 1,176-point k-mesh for the density of states): 50 s on 16 vCPUs (AMD EPYC).", "Together these used 31 vCPU-minutes."]}}